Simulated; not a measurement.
{"formula": "Lu3Pt", "space_group": "Pnma", "property": "magnetic ground state among collinear orders", "method": {"name": "r²SCAN", "program": "dft", "known_error": "On metals with no moment on V to Ni or in an f shell in our tests, it told rightly whether a magnet has a net moment or is an antiferromagnet in 4 of 7, gave moments to 7 of 18 that have no magnetic order, and made weak magnets' moments several times too large. Its competing phases and elements may have used any of our builds. Put on one zero, their energies agreed within 0.13 meV per atom in nine of ten, but about one magnetic run in fifty ended in another state."}, "notes": ["The values with spin–orbit coupling rest on a further run, with no atom moved and the spins started along c. All the others leave it out.", "The polarisation is averaged over about 0.1 eV."], "caution": "Some of these results are doubtful; see the notes after them.", "structure": {"cell": {"a": 6.89, "b": 9.281, "c": 6.321}, "sites": [["Lu", "4c", 0.025, 0.25, 0.1234], ["Lu", "8d", 0.1805, 0.0597, 0.6839], ["Pt", "4c", 0.3926, 0.25, 0.9571]], "relaxed_in": "r²SCAN", "starting_structure": "a calculated one from the Materials Project"}, "values": {"magnetic_order": "ferromagnetic", "kind_of_order_is_decided_in_this_method": false, "net_moment_μB_per_formula_unit": 0.24, "magnetisation_T": 0.028, "spin_polarisation_at_fermi_level_percent": 9, "with_spin_orbit": {"net_spin_moment_μB_per_formula_unit": 0.24}, "without_it_on_the_same_k_points": {"net_spin_moment_μB_per_formula_unit": 0.27}, "list_of_orders": [{"order": "parallel spins", "energy_meV_per_magnetic_atom": 0}, {"order": "no moments", "energy_meV_per_magnetic_atom": 1.7}]}, "ground_state": {"method": "r²SCAN", "program": "dft", "energy_above_hull_meV_per_atom": 17}, "notes_on_the_results": {"notes": ["By their coarse meshes of k-points, the list's energies can be several meV off.", "The magnetic order is undecided, since the lowest states are too close to rank with confidence. The values are for one of them. The moment lies between the atoms. DFT often gives a metal weak moments that the real one lacks, so this one's may not be real.", "This is the lowest state found from nine collinear starts. The list's distances and energies, per Lu or Pt atom, are from rougher runs with fewer k-points, on the structure relaxed from parallel spins. With the full k-points, and relaxed only where that promised a gain, the best other state lies 1.6 meV per Lu or Pt atom higher."]}}